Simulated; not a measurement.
{"formula": "Ca2Co2RhIr2B4", "space_group": "Fmmm", "property": "Bader charges", "method": {"name": "r²SCAN, with Bader's analysis of the density", "program": "our DFT code", "known_error": "In our tests on over 100 crystals, our DFT code's and VASP's mean charges of an element differed by 0.01 e in the median, and by about 0.3 e at most, in perchlorates, where our DFT code's match a calculation with all the electrons."}, "notes": ["A Bader charge is not an oxidation state: in a salt it's usually smaller, and in an alloy it also counts how the atoms share the space.", "Our own script averages the atoms' charges, and gives any maximum of the density on a bond between two like atoms of a non-metal or metalloid to those atoms.", "Electrons between the atoms, as in an electride, count as an atom's unless the density has a maximum there.", "The values leave out spin–orbit coupling.", "The remaining notes are on the crystal's structure and ground state.", "r²SCAN puts the magnetic metals Cr, Fe and Co too low in energy beside many of their compounds, so one that has been made can seem unstable, most of all where that element is among its competing phases."], "structure": {"cell": {"a": 5.35, "b": 9.724, "c": 10.806}, "sites": [["Ca", "8i", 0, 0, 0.3547], ["Co", "8f", 0.25, 0.25, 0.25], ["Rh", "4a", 0, 0, 0], ["Ir", "8e", 0.25, 0.25, 0], ["B", "16m", 0, 0.1649, 0.1375]], "relaxed_in": "r²SCAN", "starting_structure": "a calculated one from the Open Quantum Materials Database"}, "values": {"mean_charges_e": {"Ca": 1.41, "Co": -0.1, "Rh": -0.48, "Ir": -0.58, "B": -0.24}, "mean_basin_volumes_Å3": {"Ca": 12.4, "Co": 12.3, "Rh": 17.7, "Ir": 17.9, "B": 9.4}}, "ground_state": {"method": "r²SCAN", "program": "our DFT code", "energy_above_hull_meV_per_atom": 81, "magnetic_order": "none"}, "run_times": {"this_property": ["Our DFT code, r²SCAN single point with Bader charges (11 atoms, 9×9×9 k-mesh): 21 s on 16 vCPUs (Intel Xeon)."]}}